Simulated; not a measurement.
{"formula": "Bi24O33(AsO4)2", "space_group": "P222", "property": "effective masses", "method": {"name": "r²SCAN without spin–orbit coupling or phonons, as the bare bands' conductivity masses, averaged over each edge's carriers at 300 K", "program": "The DFT code and BoltzTraP2 26.3.1", "known_error": "Without spin–orbit coupling, masses in compounds of Tl, Pb, Bi, Po or At can be far off, and in our tests on two lead chalcogenides were about four times the measured ones or more."}, "notes": ["A carrier's mass is the harmonic mean over directions.", "The distance to the next band is the least at one k-point, among the states within 0.1 eV of the edge.", "Spin–orbit coupling on its heavy atoms can change the masses markedly.", "Values are capped at 50 mₑ. A heavier mass is only rough, and the interpolation's noise can make it far too light.", "The calculated cell is nearly 2 copies of a smaller one. That folds the bands, so the next band can be the same one, brought from another wavevector.", "The remaining notes are on the crystal's structure and ground state.", "With spin–orbit coupling a gap in r²SCAN is usually too narrow, so it needn't be nearer the real one than the gap without."], "caution": "The crystal's structure or ground state is in some doubt; see the notes after the results.", "values": {"electron_mass_mₑ": 0.82, "electron_masses_by_direction_mₑ": {"along c": 0.38, "along a": 1.3, "along b": 4.0}, "electron_density_of_states_mass_mₑ": 1.2, "effective_density_of_conduction_states_at_300_K_per_cm3": 3.3e+19, "distance_to_the_next_conduction_band_eV": 0.12, "hole_mass_mₑ": 1.6, "hole_masses_by_direction_mₑ": {"along b": 0.61, "along a": 6.0, "along c": "over 50"}, "hole_density_of_states_mass_mₑ": 3.2, "effective_density_of_valence_states_at_300_K_per_cm3": 1.4e+20, "distance_to_the_next_valence_band_eV": 0.33}, "structure": {"cell": {"a": 10.276, "b": 10.271, "c": 10.32}, "sites": [["Bi", "4u", 0.0292, 0.3195, 0.8237], ["Bi", "4u", 0.1758, 0.0282, 0.6765], ["Bi", "4u", 0.1785, 0.3239, 0.4714], ["Bi", "4u", 0.322, 0.481, 0.1693], ["Bi", "4u", 0.3363, 0.1662, 0.9809], ["Bi", "4u", 0.4734, 0.1786, 0.3217], ["As", "1a", 0, 0, 0], ["As", "1h", 0.5, 0.5, 0.5], ["O", "1b", 0.5, 0, 0], ["O", "4u", 0.0082, 0.2561, 0.3656], ["O", "4u", 0.0937, 0.0948, 0.0977], ["O", "4u", 0.1339, 0.4915, 0.7582], ["O", "4u", 0.2031, 0.2003, 0.7959], ["O", "4u", 0.2448, 0.1353, 0.5074], ["O", "4u", 0.2631, 0.369, 0.0038], ["O", "4u", 0.2992, 0.3001, 0.2985], ["O", "4u", 0.3645, 0.0083, 0.2602], ["O", "4u", 0.4041, 0.403, 0.5934], ["O", "4u", 0.4963, 0.248, 0.8673]], "relaxed_in": "r²SCAN", "starting_structure": "a guess, made by putting other elements into another crystal's structure, and relaxing or resizing it with learned potentials"}, "ground_state": {"method": "r²SCAN", "program": "dft", "energy_above_hull_meV_per_atom": 3, "magnetic_order": "none"}, "notes_on_the_results": {"notes": ["Holes: 0.61 mₑ along b, 6.01 along a and 130 along c, with a harmonic mean of 1.65. Their density-of-states mass, with all bands and valleys, is 3.15 mₑ. At the edge's own wavevector, the next band lies 0.51 eV lower. Among the states within 0.1 eV of the edge, that vertical distance falls to about 0.33 eV.", "The remaining notes are on the crystal's structure and ground state.", "The ground state's band edges weren't searched for again with spin–orbit coupling, so its gap with that may be too wide.", "Without spin–orbit coupling, a wide gap in r²SCAN of an oxide of Bi is typically within about 10% of the measured edge of absorption."]}, "run_times": {"this_property": ["r²SCAN single point with band energies, 7 runs (67 atoms, 3×3×3 k-mesh): from 23 s (bands at 1 k-point) to 9.5 min (bands at 320 k-points) on 16 vCPUs, summing to 34 min.", "BoltzTraP2, band interpolation and Boltzmann transport (67 atoms, 6 bands, 473 irreducible k-points): 6 s on 4 vCPUs (Intel Xeon).", "Together these used 9.0 vCPU-hours."]}}